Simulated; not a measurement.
{"formula": "Fe2IrBr8", "space_group": "Cm", "property": "refractive index and optical absorption", "method": {"name": "r²SCAN+U+rVV10 by independent particles, moved to HSE06's gap, without excitons, local fields, phonons or spin–orbit coupling", "program": "dft", "known_error": "We have no test on magnets, and in our tests on 54 other crystals with direct gaps over 1.2 eV, it missed the refractive index measured below the gap by 3% on average."}, "notes": ["In a magnet one shift for all transitions is crude, and those within an ion's own shell, which colour many such crystals, are missing. Local fields would lower the index and the absorption most for light polarised perpendicular to its chains. If p, d or f levels of Ir form a band edge, spin–orbit coupling mixes them, which can brighten a weak or forbidden transition, though not one that parity forbids, and can shrink the spread between polarisations.", "Spin–orbit coupling, which is left out, narrows the band gap by an estimated 0.07 eV, and may move the onsets by as much.", "The onsets share the error of HSE06's gap. In our tests on 44 magnetic insulators of 3d metals, HSE06 missed the measured gap, mostly an edge of absorption, by 0.7 eV on average, and was usually too wide.", "The remaining notes are on the crystal's structure and ground state.", "In our tests on five chlorides and bromides, the gap in r²SCAN with a U was up to 1.5 eV too narrow.", "r²SCAN+U+rVV10 can choose the wrong magnetic order, or give one to a crystal that really has none.", "With a U, an order of the d orbitals can distort a crystal far more than it really does."], "values": {"refractive_index_at_long_wavelengths": 2.21, "electronic_permittivity": 4.89, "refractive_index_at_589_nm": 2.47, "refractive_index_at_589_nm_by_polarisation": {"along b": 2.2, "at 39° from a": 2.38, "at 39° from c": 2.79}, "birefringence_at_long_wavelengths": 0.253, "birefringence_at_589_nm": 0.596, "abbe_number": null, "onset_of_direct_absorption_at_1_per_μm_eV": 1.81, "onset_above_band_gap_eV": 0.18, "onset_of_direct_absorption_at_10_per_μm_eV": 2.2, "direct_absorption_at_589_nm_per_μm": 8.9, "efficiency_of_an_ideal_solar_cell_0.5_μm_thick_by_direct_absorption_percent": 24.6}, "structure": {"cell": {"a": 13.505, "b": 7.494, "c": 6.301, "beta": 90.12}, "sites": [["Fe", "2a", 0, 0, 0], ["Fe", "2a", 0.3238, 0, 0.8458], ["Ir", "2a", 0.1507, 0, 0.4201], ["Br", "2a", 0.3135, 0, 0.2345], ["Br", "2a", 0.4911, 0, 0.7457], ["Br", "2a", 0.8347, 0, 0.087], ["Br", "2a", 0.9902, 0, 0.6169], ["Br", "4b", 0.0843, 0.2401, 0.1793], ["Br", "4b", 0.2211, 0.2313, 0.6588]], "relaxed_in": "r²SCAN+U+rVV10 (U = 2.5 eV on Fe)", "starting_structure": "a calculated one from the Open Quantum Materials Database"}, "ground_state": {"method": "r²SCAN+U+rVV10", "program": "dft", "energy_above_hull_meV_per_atom": 98, "magnetic_order": "antiferromagnetic"}, "notes_on_the_results": {"notes": ["Every transition is moved up by 0.74 eV, which makes the least direct gap 1.68 eV, as in HSE06. The band gap in HSE06 is 1.63 eV, and without phonons nothing is absorbed between the two.", "The transition across r²SCAN+U+rVV10's least direct gap is forbidden or nearly so: its Kane energy 2|p|²/m is under 0.01 eV. No transition at that point up to 3.0 eV higher has a mean Kane energy of 1 eV.", "Some polarisation reaches 1 per μm at 1.74 eV, and at 1.84 eV all of them do, a spread of 0.11 eV. The first polarisation lies along b and the last at 29° from a, 90° apart.", "Up to 9 eV, the mean ε₂, smoothed by 0.1 eV, has peaks of 2.0 at 2.1 eV, 3.7 at 4.0 eV, 3.4 at 4.9 eV and 3.3 at 6.8 eV.", "Light of 589 nm lies above the direct gap, so the index there is the real part of a complex one, which we haven't tested and which can change fast with the wavelength. The mean index doesn't rise from 656 nm to 486, where it is 2.56 and 2.25, so it has no Abbe number.", "Sunlight (AM1.5G) offers 24.6 mA/cm² above the band gap of 1.63 eV, of which a film 500 nm thick on a mirror, with no reflection at its front, absorbs 20.1. With only the radiative loss of a perfect absorber with that gap, a film's efficiency would be 24.6%.", "The remaining notes are on the crystal's structure and ground state.", "The crystal's relaxation began in space group C2/m with 11 atoms in the primitive cell, and didn't keep that symmetry."]}, "run_times": {"this_property": ["HSE06 single point with band energies (22 atoms, 18 k-points, bands at 7 k-points, spin-polarised): 84 s on 32 vCPUs (Intel Xeon).", "r²SCAN+U+rVV10 single point with independent-particle optics (22 atoms, 64 k-points, 248 bands, k·p interpolation between the k-points, spin-polarised): 5.0 min on 16 vCPUs (Intel Xeon).", "r²SCAN+U+rVV10 single point with independent-particle optics (22 atoms, 64 k-points, 1 k-point for the optics, 65 empty bands, spin-polarised): 3.5 min on 16 vCPUs (Intel Xeon).", "Together these used 3.0 vCPU-hours."]}}